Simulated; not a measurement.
{"material": "amorphous Al₆₂La₃₈ oxide", "family": "amorphous high-κ oxides", "design": {"base": "Al", "second": "La", "second_percent": 38, "third": null, "third_percent": 0, "fourth": null, "fourth_percent": 0, "nitrogen": 0}, "nominal_atomic_percent": {"Al": 24.8, "La": 15.2, "O": 60.0}, "method": "One cell of this glass, which learned potentials quenched from the melt and DFT then relaxed. One cell's values scatter about the glass's. Springs kept the hot anions from pairing. So fast a quench leaves more disorder than a real glass has, and the composition may really crystallise or unmix. VASP then calculated the cells in r²SCAN+rVV10 at one k-point, without spin. A cell counts as relaxed if no force is over 0.15 eV/Å. A learned potential proposes how the ions follow a strain or a field, and directions in which it slides are pinned. That can leave one cell's modulus a fifth too high. The moduli are Voigt's averages, an upper bound. Neighbours are counted within 1.32 times the cation's usual distance to its three nearest anions, and their means are over the cations. The mean bond length averages each kind of bond's median. The formation energy is from the elements' crystals and molecules, whose runs had their own cutoff and k-meshes, with no correction. The electrons' responses are plain r²SCAN's. The spectrum is of independent electrons on a finer mesh, with the empty bands raised by HSE06's shift. Tauc's line is fitted where α is 30,000 to 200,000 per cm, and no gap is given where it ends well below the cells' lowest transitions. The index is at 633 nm, from ε∞ in a finite field, with that spectrum's dispersion.", "check_against_measurements": {"summary": "Against measurements on dense films and bulk glasses of oxides and oxynitrides, this method's mean error, and its root-mean-square error in a change, were: density 1% low and 5% (45 cases); Young's modulus 18% low and 21% (29 cases); index 1% high and 3% (34 cases); dielectric constant κ 3% low and 37% (76 cases); Tauc gap 13% low and 23% (31 cases, and 1 with no value). Over amorphous materials of all sorts, they were 1% high and 2% for 50 bond lengths, and 1% high and 13% for 53 coordination numbers. No formation energy or thermal conductivity was compared.", "properties": {"density": {"bar": "met", "least_change_taken_as_resolved": "12%"}, "Young's modulus": {"bar": "missed, with an error in a change of 21% (23% among films), against a bar of 11% and 64% for predicting no change", "least_change_taken_as_resolved": "26%"}, "refractive index": {"bar": "missed, with an error in a change of 4.1% among films, against a bar of 3.5% and 19% for predicting no change", "least_change_taken_as_resolved": "7%"}, "dielectric constant κ": {"bar": "missed, with an error in a change of 37% (45% among films), against a bar of 15% and 90% for predicting no change", "least_change_taken_as_resolved": "57%"}, "Tauc gap": {"bar": "missed, with an error in a change of 23%, against a bar of 9% and 39% for predicting no change", "least_change_taken_as_resolved": "26%"}, "mean bond length": {"bar": "missed, with an error in a change of 2.7% among films, against a bar of 2% and 22% for predicting no change", "least_change_taken_as_resolved": "4%"}, "mean coordination number": {"bar": "missed, with an error in a change of 13% (15% among films), against a bar of 10% and 69% for predicting no change", "least_change_taken_as_resolved": "17%"}}}, "atoms_in_the_cell": {"Al": 24, "La": 16, "O": 60}, "density_g_per_cm3": 4.547, "youngs_modulus_gpa": 91.101, "mean_coordination": 5.3, "mean_bond_length_angstrom": 2.145, "formation_energy_ev_per_atom": -3.46, "static_dielectric_constant": 14.556, "refractive_index": 1.828, "tauc_gap_ev": 5.816, "bulk_modulus_gpa": 82.912, "shear_modulus_gpa": 34.59, "electronic_dielectric_constant": 3.271, "hse06_gap_between_levels_at_gamma_ev": 5.308, "failures": [], "structure_from_the_learned_potential": {"cubic_cell_side_angstrom": 11.182, "positions_angstrom": {"Al": [[10.483, 0.409, 1.33], [10.632, 9.721, 8.726], [1.808, 6.987, 2.298], [3.678, 3.943, 5.795], [5.202, 10.559, 11.178], [4.512, 2.04, 11.092], [4.343, 2.297, 3.081], [6.159, 10.103, 5.694], [4.69, 4.324, 9.57], [9.114, 3.186, 8.236], [3.249, 10.95, 5.071], [0.93, 8.104, 10.921], [8.606, 5.756, 5.748], [5.998, 5.192, 1.186], [2.45, 6.535, 8.719], [0.944, 0.978, 6.969], [11.151, 7.395, 6.731], [0.28, 1.921, 9.887], [3.568, 5.373, 3.423], [7.458, 5.478, 8.541], [7.986, 8.363, 4.25], [8.243, 8.243, 7.349], [10.676, 1.971, 3.961], [2.454, 3.168, 8.701]], "La": [[8.146, 2.971, 0.234], [3.06, 7.923, 5.635], [10.897, 5.268, 9.859], [8.713, 8.534, 0.422], [7.403, 0.146, 9.258], [1.276, 3.282, 1.525], [7.127, 0.339, 2.78], [2.744, 10.88, 1.781], [3.058, 10.46, 8.781], [9.087, 0.257, 6.043], [0.591, 4.346, 5.837], [0.092, 9.227, 3.587], [7.001, 3.004, 5.288], [5.455, 7.874, 9.634], [9.592, 5.498, 2.595], [5.232, 8.123, 2.127]], "O": [[2.382, 0.144, 6.53], [9.18, 9.978, 9.638], [3.668, 0.911, 3.87], [5.229, 3.649, 6.371], [10.291, 9.874, 1.487], [6.112, 1.204, 11.046], [7.936, 7.396, 5.787], [9.745, 2.102, 9.589], [1.776, 6.704, 10.3], [11.159, 3.611, 3.57], [6.082, 2.322, 3.051], [8.495, 4.416, 9.486], [8.004, 4.769, 7.039], [0.893, 8.443, 5.753], [5.142, 5.552, 2.658], [8.881, 1.084, 1.293], [6.772, 0.469, 5.216], [5.801, 5.452, 8.942], [8.331, 4.791, 4.371], [4.206, 8.977, 0.076], [1.468, 1.522, 8.596], [4.456, 9.947, 5.962], [10.004, 8.392, 7.63], [2.423, 3.277, 6.879], [3.657, 0.385, 10.845], [0.262, 6.974, 3.103], [7.735, 7.222, 8.66], [2.277, 5.287, 2.118], [0.909, 9.355, 9.648], [0.269, 0.888, 2.797], [4.038, 2.656, 9.437], [3.58, 3.601, 3.986], [5.074, 10.619, 1.865], [7.667, 4.755, 1.435], [5.293, 3.947, 0.046], [1.643, 8.463, 1.319], [6.401, 9.12, 4.212], [1.264, 3.434, 10.118], [6.069, 6.794, 0.42], [9.165, 9.619, 4.56], [8.988, 1.611, 4.161], [3.274, 7.261, 3.303], [5.306, 10.328, 9.165], [10.53, 7.284, 11.014], [2.429, 9.806, 3.995], [3.061, 5.555, 5.286], [8.256, 7.637, 2.698], [10.412, 4.165, 0.733], [10.928, 10.998, 7.569], [3.451, 7.88, 8.174], [7.325, 9.725, 7.067], [1.055, 6.359, 7.646], [10.643, 3.871, 7.743], [3.175, 4.928, 8.867], [0.085, 1.748, 5.642], [3.577, 2.237, 1.465], [6.83, 9.735, 11.172], [10.286, 6.195, 5.811], [0.503, 1.055, 0.203], [8.117, 1.954, 7.45]]}}, "structure_relaxed_by_dft": {"cubic_cell_side_angstrom": 11.183, "positions_angstrom": {"Al": [[10.486, 0.388, 1.32], [10.63, 9.713, 8.728], [1.815, 6.986, 2.274], [3.682, 3.952, 5.795], [5.214, 10.577, 0.006], [4.51, 2.056, 11.09], [4.341, 2.301, 3.073], [6.164, 10.111, 5.682], [4.674, 4.335, 9.563], [9.1, 3.192, 8.239], [3.239, 10.959, 5.069], [0.93, 8.113, 10.916], [8.603, 5.741, 5.757], [6.006, 5.21, 1.181], [2.442, 6.542, 8.72], [0.941, 0.964, 6.979], [11.148, 7.39, 6.724], [0.274, 1.905, 9.884], [3.564, 5.382, 3.421], [7.442, 5.484, 8.547], [8.0, 8.352, 4.257], [8.242, 8.248, 7.343], [10.696, 1.936, 3.959], [2.444, 3.17, 8.695]], "La": [[8.141, 2.976, 0.248], [3.066, 7.934, 5.632], [10.899, 5.263, 9.857], [8.691, 8.489, 0.427], [7.438, 0.159, 9.277], [1.273, 3.278, 1.512], [7.141, 0.325, 2.766], [2.728, 10.898, 1.79], [3.067, 10.472, 8.79], [9.085, 0.26, 6.052], [0.587, 4.335, 5.823], [0.08, 9.197, 3.573], [6.99, 2.988, 5.288], [5.454, 7.882, 9.638], [9.603, 5.47, 2.613], [5.215, 8.136, 2.123]], "O": [[2.369, 0.11, 6.541], [9.173, 9.955, 9.639], [3.625, 0.938, 3.87], [5.237, 3.677, 6.38], [10.263, 9.857, 1.481], [6.121, 1.236, 11.044], [7.922, 7.38, 5.79], [9.735, 2.112, 9.602], [1.786, 6.71, 10.313], [11.177, 3.58, 3.565], [6.083, 2.312, 3.037], [8.477, 4.415, 9.492], [8.014, 4.759, 7.059], [0.901, 8.427, 5.744], [5.132, 5.582, 2.638], [8.898, 1.095, 1.29], [6.771, 0.478, 5.201], [5.78, 5.474, 8.938], [8.347, 4.75, 4.392], [4.215, 8.982, 0.081], [1.472, 1.523, 8.595], [4.461, 9.958, 5.942], [10.004, 8.395, 7.62], [2.425, 3.276, 6.873], [3.665, 0.395, 10.849], [0.269, 6.959, 3.084], [7.728, 7.23, 8.658], [2.279, 5.282, 2.109], [0.92, 9.36, 9.638], [0.284, 0.853, 2.785], [4.024, 2.665, 9.442], [3.611, 3.618, 3.983], [5.064, 10.648, 1.877], [7.669, 4.762, 1.442], [5.289, 3.971, 0.039], [1.639, 8.481, 1.317], [6.421, 9.124, 4.193], [1.252, 3.426, 10.116], [6.117, 6.824, 0.427], [9.173, 9.61, 4.585], [9.001, 1.592, 4.163], [3.268, 7.266, 3.294], [5.333, 10.337, 9.2], [10.528, 7.292, 10.981], [2.425, 9.812, 3.988], [3.053, 5.562, 5.277], [8.308, 7.618, 2.72], [10.417, 4.184, 0.736], [10.907, 11.016, 7.596], [3.457, 7.887, 8.18], [7.327, 9.73, 7.053], [1.04, 6.363, 7.66], [10.64, 3.853, 7.731], [3.153, 4.929, 8.865], [0.091, 1.715, 5.639], [3.576, 2.252, 1.46], [6.848, 9.763, 0.077], [10.283, 6.191, 5.8], [0.51, 1.03, 0.195], [8.102, 1.95, 7.466]]}}, "run_times": ["melt and quench on the learned potential PET-MAD-S 1.6 (with VASP's single points, to correct its pressure), 6 runs (100 atoms): 4,019 to 7,472 s each on 4 vCPUs (AMD EPYC, Intel Xeon).", "r²SCAN+rVV10 relaxation in VASP, 6 runs (100 atoms): 420 to 933 s each on 16 vCPUs (AMD EPYC, Intel Xeon).", "r²SCAN response to a field in VASP, 4 runs (100 atoms): 1,491 to 2,165 s each on 16 vCPUs (AMD EPYC, Intel Xeon).", "r²SCAN+rVV10 force constants in VASP, 4 runs (100 atoms): 587 to 1,131 s each on 16 vCPUs (AMD EPYC, Intel Xeon).", "r²SCAN+rVV10 elastic constants in VASP, 6 runs (100 atoms): 1,031 to 2,334 s each on 16 vCPUs (AMD EPYC, Intel Xeon).", "HSE06 levels in VASP, 4 runs (100 atoms): 151 to 404 s each on 16 vCPUs (AMD EPYC, Intel Xeon).", "r²SCAN optical spectrum in VASP, 4 runs (100 atoms): 725 to 1,107 s each on 16 vCPUs (AMD EPYC)."]}